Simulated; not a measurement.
{"formula": "SrNiZn2", "space_group": "Cmcm", "property": "plasma frequency and Fermi velocity", "method": {"name": "r²SCAN", "program": "The DFT code and BoltzTraP2 26.3.1", "known_error": "In our tests on 28 metals, its plasma frequencies missed the measured ones by 13% in the median and were mostly too high, most of all in the magnets Fe and FeSn, at 1.7 and 2.6 times the measured."}, "notes": ["BoltzTraP2 interpolated the bands from 1463 irreducible k-points. The sums over the Fermi surface are at 300 K, without spin–orbit coupling. The plasma frequency is Drude's, unscreened. All electrons are taken to have one mean free path λ, which isn't calculated. Correlations that make electrons heavier are left out."], "structure": {"cell": {"a": 4.02, "b": 10.918, "c": 7.295}, "sites": [["Sr", "4c", 0, 0.0451, 0.25], ["Ni", "4c", 0, 0.7702, 0.25], ["Zn", "8f", 0, 0.314, 0.0659]], "relaxed_in": "r²SCAN", "starting_structure": "a calculated one from the Open Quantum Materials Database"}, "values": {"plasma_frequency_eV": 4.51, "rms_fermi_velocity_1e5_m_per_s": 5.33, "resistivity_times_mean_free_path_1e-16_ohm_m2": 14.2, "lowest_plasma_frequency_eV": 3.02, "highest_plasma_frequency_eV": 5.25, "resistivity_times_mean_free_path_along_best_axis_1e-16_ohm_m2": 11.6, "resistivity_times_mean_free_path_along_worst_axis_1e-16_ohm_m2": 25.9}, "ground_state": {"method": "r²SCAN", "program": "dft", "energy_above_hull_meV_per_atom": 18, "magnetic_order": "none"}, "notes_on_the_results": {"notes": ["The plasma frequency is 5.25 eV along c, 4.93 along a and 3.02 along b, with a root mean square of 4.51. On their own k-mesh, these sums have 0.55 states per eV and atom at the Fermi level.", "The resistivity times λ is 11.6 × 10⁻¹⁶ Ω m² along a, 11.6 along c and 25.9 along b, with a harmonic mean of 14.2."]}, "run_times": {"this_property": ["r²SCAN single point with band energies (8 atoms, 300 k-points, bands at 102 k-points): 19 s on 4 vCPUs (AMD EPYC).", "r²SCAN single point with band energies, 6 runs (8 atoms, 300 k-points): from 13 s (bands at 228 k-points) to 24 s (bands at 1,463 k-points) on 16 vCPUs (AMD EPYC), summing to 98 s.", "BoltzTraP2, band interpolation and Boltzmann transport, 4 runs (8 atoms, 6 bands): from 7 s (228 irreducible k-points) to 19 s (1,463 irreducible k-points) on 4 vCPUs (AMD EPYC), summing to 43 s.", "Together these used 30 vCPU-minutes."]}}